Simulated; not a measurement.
{"material": "amorphous SiO₂/largely crystalline HfO₂ with an oxide layer of 75% Sn and 25% Mg", "family": "dipole layers between amorphous silica and largely crystalline hafnia", "design": {"dopant": "Sn", "codopant": "Mg", "share": 25}, "added_cations_1e14_per_cm2": {"Mg": 1.81, "Sn": 5.44}, "method": "Learned potentials made this structure. NEP89 quenched the two films, and PET-MAD relaxed them, and then, with every mass set to 25 u, melted the middle of the stack at 5000 K, held it at 3200 K for 4.5 ps, cooled it to 1400 K in 9 ps and then to 100 K, and relaxed it. r²SCAN at 500 eV (PAW, Γ point, dipole correction) then relaxed it for up to 12 steps, towards 0.12 eV/Å. Atoms tagged 0 stayed where the potentials put them, and those tagged 2 moved as one body. The undoped stacks' and crystalline oxides' values were calculated beforehand in the DFT code, with the same PAW files. A threshold shift is the vacuum step of a blank, which is the same stack with a layer of HfO₂, less this stack's.", "check_against_measurements": "This method missed its check: for six elements, differences between mean shifts were 0.32 V off, where 0.25 was allowed and predicting no change gives 0.44. That supports a large change's direction, and not its size. The other quantities are unchecked. No measured shift was compared for Sn.", "limits": "There is no silicon channel, gate metal or fixed charge, and the layer was put at the interface by hand. The potentials have no explicit long-range electrostatics. PET-MAD's energies favour large dipoles more than r²SCAN's do, so it probably exaggerates differences between layers. The slab's free faces can set its gap. The melt's height is fixed by an assumed volume for each oxide, which the added thickness mostly repeats.", "note": "This is one small glass. Its step scatters from glass to glass by 0.6 to 1.2 V, depending on the layer, so only the mean of many is a prediction. A state's shares are as the DFT code divides it among the atoms, and another division would give other shares.", "zero_of_the_shifts": "The blank only adds HfO₂ to HfO₂, which should shift nothing, yet its vacuum step lies 0.26 ± 0.05 V from that of the stack with no layer, for an unknown cause. So the zero of these shifts is unsure by about that much, and those from the blank were mostly more negative than the measured ones. This layer's mean shift is negative from the blank and positive from the stack with no layer, so the calculation doesn't show which way it moves a threshold.", "threshold_shift_of_all_cells_V": {"mean": -0.098, "standard_error": 0.077, "cells": 116, "mean_from_the_stack_with_no_layer": 0.179}, "r2SCAN": {"vacuum_step_hafnia_less_silica_eV": -0.861, "slab_gap_eV": 3.692, "highest_filled_state_shares": {"Si": 0.0, "O": 0.95, "Hf": 0.05, "Mg": 0.0, "Sn": 0.0}, "lowest_empty_state_shares": {"Si": 0.01, "O": 0.62, "Hf": 0.1, "Mg": 0.02, "Sn": 0.26}, "threshold_shift_V": -1.231, "largest_force_left_eV_per_angstrom": 0.071, "dopants": {"Mg": {"effective_coordination_number": 3.88, "oxygen_bond_angstrom": 2.038, "share_of_its_oxygens_on_Si": 0.38, "share_of_its_oxygens_on_Hf": 0.75}, "Sn": {"effective_coordination_number": 5.3, "oxygen_bond_angstrom": 2.042, "share_of_its_oxygens_on_Si": 0.04, "share_of_its_oxygens_on_Hf": 0.93}}, "Si_O_Si_bridges": 45, "oxygens_on_one_Si": 6, "O_O_bonds": 0}, "structure_from_the_learned_potentials": {"cell_angstrom": [10.5, 10.5, 29.0], "elements": "Si O Si Si Si O O O O Si O O Si O O O O O Si O O Si O O Si Si O Si O Si O O O O Si O O Si O Si O O O Si Si O Si Si Si O Si O O O Si O O O O O O O O Si O O O O O Si O O O Hf Hf Hf Hf Hf Hf O Hf O Hf O O O O O Hf Hf O O O O Hf O O O Hf O O O O O Hf O O O O Hf Hf Hf Hf O O O O O O O O Hf O Hf O O O Hf O O O O Hf O O O O Hf O Hf O O Hf O O Mg O O Sn O O O Sn Sn O O Sn O Sn O Sn O O O O Mg", "tags": "1111011000111011111000110010011000100100011110010011110001100100001101111212212111112121222112222111121212112122121122111121122111221122222212221111111111111111111111", "positions_angstrom": [[9.022, 8.625, 11.753], [7.465, 8.561, 12.327], [6.155, 7.816, 11.653], [2.198, 7.089, 9.466], [8.864, 7.868, 6.362], [1.961, 2.06, 13.251], [1.259, 5.813, 9.943], [5.533, 2.681, 6.699], [7.373, 4.471, 6.059], [2.384, 2.802, 8.914], [0.787, 4.41, 12.143], [9.447, 4.372, 10.291], [5.53, 4.809, 11.772], [10.433, 10.126, 8.59], [3.935, 9.8, 10.023], [8.888, 1.342, 9.799], [9.062, 7.863, 10.321], [3.291, 1.777, 9.727], [7.809, 7.44, 9.367], [9.747, 3.645, 5.41], [7.304, 3.575, 8.503], [9.928, 2.061, 5.79], [6.853, 4.083, 14.955], [10.154, 2.12, 12.074], [4.35, 5.27, 8.819], [6.373, 3.944, 7.209], [2.369, 7.927, 10.849], [0.784, 9.171, 7.578], [3.167, 4.187, 8.7], [2.125, 0.442, 13.622], [3.748, 1.172, 17.976], [6.188, 0.344, 5.68], [8.029, 0.079, 7.526], [1.421, 7.861, 8.263], [0.55, 4.462, 10.497], [2.064, 2.247, 7.451], [4.922, 0.519, 8.033], [6.313, 2.017, 12.006], [10.311, 8.581, 6.441], [8.949, 4.845, 6.192], [3.718, 6.763, 8.898], [8.815, 5.834, 17.056], [8.398, 10.035, 14.659], [8.468, 4.586, 9.029], [4.515, 0.738, 9.612], [1.906, 10.106, 6.894], [2.13, 1.106, 6.318], [9.123, 1.107, 11.395], [5.07, 1.144, 6.533], [5.334, 5.141, 7.55], [3.392, 9.092, 11.363], [6.226, 6.26, 12.095], [5.578, 1.259, 10.734], [7.591, 5.862, 9.427], [7.746, 10.481, 5.92], [3.649, 1.097, 5.734], [9.071, 6.394, 5.686], [4.954, 4.978, 10.272], [5.727, 1.905, 13.525], [9.815, 1.931, 7.419], [0.899, 1.515, 5.319], [1.431, 5.711, 14.706], [9.45, 4.824, 7.749], [9.256, 0.728, 8.358], [8.181, 7.773, 7.846], [7.981, 8.925, 5.48], [9.872, 7.855, 12.891], [6.602, 3.576, 11.624], [8.751, 1.072, 5.203], [0.605, 2.96, 13.083], [6.454, 8.04, 10.039], [1.094, 3.125, 9.8], [9.889, 0.304, 17.945], [7.038, 9.173, 23.368], [3.65, 0.024, 19.712], [8.788, 6.589, 22.269], [5.286, 1.337, 22.267], [3.479, 5.006, 19.704], [5.286, 6.587, 22.27], [7.169, 8.537, 18.256], [6.884, 5.112, 19.58], [3.022, 3.649, 16.053], [4.925, 3.516, 14.756], [6.359, 6.11, 17.857], [1.785, 10.468, 23.738], [2.031, 6.434, 20.103], [0.041, 5.18, 21.79], [4.969, 9.108, 16.825], [0.037, 9.176, 23.369], [1.786, 6.587, 22.274], [0.034, 10.43, 21.785], [3.052, 8.966, 18.62], [0.717, 10.456, 14.243], [3.535, 10.425, 21.783], [0.037, 3.924, 23.371], [7.038, 2.45, 21.979], [1.784, 2.774, 23.794], [0.06, 3.192, 17.353], [5.225, 7.846, 18.302], [8.878, 1.211, 20.093], [3.654, 6.298, 17.992], [8.788, 8.025, 23.796], [4.791, 5.507, 15.484], [5.286, 10.466, 23.74], [7.112, 10.119, 19.687], [0.038, 7.706, 21.979], [0.264, 8.342, 18.86], [5.572, 2.165, 16.201], [8.785, 10.466, 23.744], [2.028, 2.533, 17.396], [8.788, 1.338, 22.268], [3.537, 9.174, 23.367], [8.896, 7.574, 18.349], [1.787, 8.027, 23.797], [5.128, 3.868, 19.247], [6.872, 7.497, 15.179], [7.039, 10.424, 21.783], [3.536, 7.7, 21.982], [2.434, 3.491, 19.064], [7.086, 0.872, 18.121], [2.414, 7.962, 16.308], [3.196, 9.85, 16.439], [0.036, 2.458, 21.976], [10.024, 0.032, 15.88], [8.782, 9.048, 20.017], [7.038, 7.7, 21.98], [8.784, 5.216, 23.741], [10.347, 4.918, 15.929], [5.346, 1.2, 20.11], [8.733, 1.632, 16.081], [5.287, 2.774, 23.793], [3.533, 5.173, 21.787], [8.891, 2.09, 18.022], [5.257, 6.335, 20.141], [7.034, 5.174, 21.785], [3.536, 2.451, 21.98], [5.285, 5.215, 23.743], [3.535, 3.922, 23.371], [8.788, 2.775, 23.796], [1.784, 1.339, 22.265], [1.555, 0.657, 16.711], [5.287, 8.025, 23.794], [7.037, 3.922, 23.369], [1.787, 5.217, 23.75], [7.731, 1.26, 12.163], [0.267, 6.112, 13.241], [2.55, 10.102, 12.279], [4.727, 8.453, 12.068], [10.416, 10.209, 19.764], [10.485, 3.445, 14.464], [4.505, 4.362, 12.921], [8.504, 6.303, 19.894], [8.671, 8.035, 14.667], [6.946, 5.728, 15.963], [3.348, 0.165, 14.649], [9.621, 10.09, 11.567], [5.599, 2.223, 18.205], [1.71, 0.67, 20.039], [1.852, 7.36, 18.321], [9.653, 8.512, 16.397], [2.918, 5.876, 15.993], [7.499, 3.474, 18.531], [5.279, 9.173, 19.841], [9.278, 6.028, 14.571], [1.184, 5.749, 17.267], [7.078, 1.168, 15.042]]}, "structure_after_r2SCAN": {"cell_angstrom": [10.5, 10.5, 29.0], "elements": "Si O Si Si Si O O O O Si O O Si O O O O O Si O O Si O O Si Si O Si O Si O O O O Si O O Si O Si O O O Si Si O Si Si Si O Si O O O Si O O O O O O O O Si O O O O O Si O O O Hf Hf Hf Hf Hf Hf O Hf O Hf O O O O O Hf Hf O O O O Hf O O O Hf O O O O O Hf O O O O Hf Hf Hf Hf O O O O O O O O Hf O Hf O O O Hf O O O O Hf O O O O Hf O Hf O O Hf O O Mg O O Sn O O O Sn Sn O O Sn O Sn O Sn O O O O Mg", "tags": "1111011000111011111000110010011000100100011110010011110001100100001101111212212111112121222112222111121212112122121122111121122111221122222212221111111111111111111111", "positions_angstrom": [[9.086, 8.606, 11.703], [7.54, 8.506, 12.306], [6.207, 7.783, 11.647], [2.2, 7.083, 9.455], [8.864, 7.868, 6.362], [2.045, 2.059, 13.128], [1.246, 5.817, 9.915], [5.533, 2.681, 6.699], [7.373, 4.471, 6.059], [2.384, 2.802, 8.914], [0.839, 4.384, 12.085], [9.445, 4.381, 10.289], [5.582, 4.774, 11.732], [10.433, 10.126, 8.59], [3.981, 9.764, 9.992], [8.878, 1.358, 9.784], [9.103, 7.84, 10.277], [3.277, 1.755, 9.727], [7.826, 7.43, 9.358], [9.747, 3.645, 5.41], [7.304, 3.575, 8.503], [9.928, 2.061, 5.79], [6.903, 4.014, 14.836], [10.198, 2.101, 12.015], [4.35, 5.27, 8.819], [6.373, 3.944, 7.209], [2.406, 7.894, 10.847], [0.784, 9.171, 7.578], [3.167, 4.187, 8.7], [2.19, 0.45, 13.526], [3.799, 1.1, 17.831], [6.188, 0.344, 5.68], [8.029, 0.079, 7.526], [1.421, 7.861, 8.263], [0.549, 4.457, 10.458], [2.064, 2.247, 7.451], [4.922, 0.519, 8.033], [6.348, 1.99, 11.951], [10.311, 8.581, 6.441], [8.949, 4.845, 6.192], [3.718, 6.763, 8.898], [8.868, 5.776, 16.92], [8.448, 9.962, 14.561], [8.466, 4.582, 9.027], [4.513, 0.725, 9.6], [1.906, 10.106, 6.894], [2.13, 1.106, 6.318], [9.149, 1.092, 11.367], [5.07, 1.144, 6.533], [5.334, 5.141, 7.55], [3.448, 9.055, 11.33], [6.277, 6.224, 12.068], [5.604, 1.245, 10.687], [7.589, 5.857, 9.42], [7.746, 10.481, 5.92], [3.649, 1.097, 5.734], [9.071, 6.394, 5.686], [4.99, 4.966, 10.246], [5.738, 1.851, 13.45], [9.815, 1.931, 7.419], [0.899, 1.515, 5.319], [1.528, 5.631, 14.578], [9.45, 4.824, 7.749], [9.256, 0.728, 8.358], [8.181, 7.773, 7.846], [7.981, 8.925, 5.48], [9.979, 7.859, 12.815], [6.658, 3.547, 11.571], [8.751, 1.072, 5.203], [0.668, 2.934, 13.005], [6.484, 8.042, 10.038], [1.071, 3.121, 9.755], [9.924, 0.26, 17.81], [7.088, 9.115, 23.216], [3.697, -0.037, 19.57], [8.838, 6.531, 22.117], [5.336, 1.279, 22.114], [3.538, 4.959, 19.562], [5.336, 6.529, 22.118], [7.226, 8.494, 18.11], [6.942, 5.066, 19.442], [3.086, 3.575, 15.947], [4.965, 3.441, 14.677], [6.423, 6.063, 17.724], [1.835, 10.41, 23.585], [2.086, 6.387, 19.953], [0.091, 5.122, 21.638], [5.02, 9.046, 16.673], [0.087, 9.118, 23.217], [1.836, 6.529, 22.121], [0.083, 10.372, 21.632], [3.106, 8.908, 18.471], [0.774, 10.477, 14.131], [3.585, 10.367, 21.63], [0.087, 3.866, 23.218], [7.088, 2.392, 21.826], [1.834, 2.716, 23.642], [0.126, 3.144, 17.23], [5.283, 7.796, 18.155], [8.93, 1.16, 19.945], [3.711, 6.249, 17.848], [8.838, 7.967, 23.644], [4.86, 5.443, 15.387], [5.336, 10.408, 23.587], [7.166, 10.064, 19.535], [0.088, 7.648, 21.826], [0.321, 8.299, 18.718], [5.636, 2.088, 16.089], [8.835, 10.408, 23.591], [2.083, 2.454, 17.276], [8.838, 1.28, 22.116], [3.587, 9.116, 23.215], [8.95, 7.53, 18.218], [1.836, 7.969, 23.645], [5.184, 3.823, 19.091], [6.939, 7.406, 15.019], [7.089, 10.366, 21.631], [3.586, 7.642, 21.829], [2.506, 3.438, 18.918], [7.138, 0.822, 17.979], [2.464, 7.908, 16.146], [3.249, 9.791, 16.304], [0.086, 2.4, 21.824], [10.076, -0.017, 15.762], [8.839, 8.997, 19.868], [7.088, 7.642, 21.827], [8.834, 5.158, 23.588], [10.412, 4.866, 15.821], [5.392, 1.149, 19.959], [8.79, 1.583, 15.95], [5.337, 2.716, 23.641], [3.583, 5.115, 21.635], [8.949, 2.058, 17.884], [5.306, 6.279, 19.992], [7.084, 5.116, 21.633], [3.586, 2.393, 21.827], [5.335, 5.157, 23.591], [3.585, 3.864, 23.218], [8.838, 2.717, 23.644], [1.834, 1.281, 22.113], [1.595, 0.573, 16.604], [5.337, 7.967, 23.641], [7.087, 3.864, 23.216], [1.836, 5.159, 23.597], [7.761, 1.23, 12.143], [0.379, 6.123, 13.141], [2.606, 10.086, 12.209], [4.774, 8.421, 12.057], [10.466, 10.16, 19.618], [10.553, 3.374, 14.397], [4.539, 4.306, 12.85], [8.56, 6.252, 19.748], [8.74, 7.964, 14.569], [7.001, 5.658, 15.841], [3.413, 0.186, 14.553], [9.652, 10.079, 11.502], [5.651, 2.164, 18.08], [1.755, 0.619, 19.874], [1.902, 7.312, 18.179], [9.725, 8.45, 16.281], [2.987, 5.821, 15.872], [7.561, 3.432, 18.4], [5.332, 9.129, 19.686], [9.381, 5.982, 14.436], [1.246, 5.706, 17.131], [7.131, 1.085, 14.939]]}, "run_times": ["melt and quench of 2 cells with the learned potential PET-MAD, 64 runs (166 atoms): 2,126 to 6,181 s each on 4 vCPUs (AMD EPYC, Intel Xeon).", "r²SCAN relaxation, 127 runs (166 atoms): 137 to 1,280 s each on 16 vCPUs (AMD EPYC, Intel Xeon).", "HSE06 single point, 4 runs (166 atoms): 487 to 764 s each on 16 vCPUs (AMD EPYC, Intel Xeon)."]}